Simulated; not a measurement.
{"formula": "AgIn2SbO6", "space_group": "R3", "property": "Mössbauer parameters", "of": {"nucleus": "121Sb"}, "method": {"name": "r²SCAN", "program": "dft", "known_error": "In our tests its isomer shifts missed 16 measured ones by 0.5 mm/s on average, and its quadrupole couplings missed 83 measured ones of various elements, three of them Sb's, by 10% in the median."}, "notes": ["The parameters are for atoms at rest. Velocities are for the γ ray of 37.13 keV. The coupling is eQVzz, for the ground level's tabulated quadrupole moment Q of −543 mb (Stone, IAEA, INDC(NDS)-0833, 2021).", "The isomer shift is against InSb, from the density at the nucleus by a straight line that is fitted to the measured shifts of 16 sites. In our tests that line put InSb itself at +0.47 mm/s, and not at zero. How well it ranks similar crystals hasn't been tested.", "Spin–orbit coupling is left out, which can move the gradients at and beside In and Sb. In our tests it moved some heavy elements' by next to nothing, and Bi's in Bi₂Se₃ by over half.", "The remaining notes are on the crystal's structure and ground state.", "r²SCAN puts Cu's and Ag's filled d levels too high, so such a compound's gap is typically 0.8 to 1.5 eV too narrow, and can close."], "structure": {"cell": {"a": 5.526, "c": 14.791}, "sites": [["Ag", "3a", 0, 0, 0], ["In", "3a", 0, 0, 0.2295], ["In", "3a", 0, 0, 0.7444], ["Sb", "3a", 0, 0, 0.5409], ["O", "9b", 0.0205, 0.346, 0.1433], ["O", "9b", 0.0845, 0.7122, 0.2973]], "relaxed_in": "r²SCAN", "starting_structure": "a calculated one from the Alexandria database"}, "values": {"sites": {"Sb": {"isomer_shift_mm_per_s": 7.44, "quadrupole_coupling_mm_per_s": -0.72, "Vzz_1e21_V_per_m2": 1.65, "asymmetry": 0, "Vzz_axis": "along c"}}}, "ground_state": {"method": "r²SCAN", "program": "dft", "energy_above_hull_meV_per_atom": 66, "magnetic_order": "none"}, "notes_on_the_results": {"notes": ["By Löwdin's projections, Sb's valence shell holds 1.00 s and 1.77 p electrons, of which the p orbital along the axis of Vzz holds 0.58 electrons, and the two across it 0.59 each on average. These counts move charge from anions to cations, so they compare only between sites with like neighbours, and to about 0.03 electron. In our tests an imbalance of under 0.2 electron followed the gradient poorly. In a few test crystals an s electron was worth about −19 mm/s of shift, and a p electron +1."]}, "run_times": {"this_property": ["r²SCAN single point with electric field gradients (10 atoms, 7×7×7 k-mesh): 13 s on 4 vCPUs (AMD EPYC).", "r²SCAN single point (10 atoms, 7×7×7 k-mesh): 17 s on 4 vCPUs (AMD EPYC).", "Together these used 2.0 vCPU-minutes."]}}